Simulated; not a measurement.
{"formula": "K5IrO6", "space_group": "C2/m", "property": "Mössbauer parameters", "of": {"nucleus": "193Ir"}, "method": {"name": "r²SCAN", "program": "dft", "known_error": "These runs use the DFT code's usual PAW data, as the ground state did."}, "notes": ["The hyperfine field rests on the calculated magnetic order, leaves out its orbital and dipolar parts, which can be as large, and isn't given as a value. It has hardly been tested at this nucleus, and may be several times off.", "Spin–orbit coupling is left out, which can move the gradients at and beside Ir. In our tests it moved some heavy elements' by next to nothing, and Bi's in Bi₂Se₃ by over half.", "The gradients are those of the magnetic state, whose order, uneven filling of the orbitals or slight distortion can give a site a gradient or an asymmetry that the structure's symmetry forbids.", "The gradient at Ir depends on how its open d shell is filled, which spin–orbit coupling, left out here, can change. In our tests on four salts of Fe with nearly degenerate d orbitals, the splittings were mostly 1.6 to 3 times too large.", "The remaining notes are on the crystal's structure and ground state.", "The magnetic orders were compared without spin–orbit coupling, which is strong on Ir, and can change which is lowest.", "r²SCAN can choose the wrong magnetic order, or give one to a crystal that really has none."], "caution": "The crystal's structure or ground state is in some doubt; see the notes after the results.", "structure": {"cell": {"a": 6.342, "b": 10.876, "c": 6.154, "beta": 110.34}, "sites": [["K", "2a", 0, 0, 0], ["K", "4g", 0, 0.3312, 0], ["K", "4h", 0, 0.166, 0.5], ["Ir", "2d", 0, 0.5, 0.5], ["O", "4i", 0.3185, 0, 0.6897], ["O", "8j", 0.1892, 0.3743, 0.695]], "relaxed_in": "r²SCAN", "starting_structure": "a calculated one from the Alexandria database"}, "values": {"sites": {"Ir": {"isomer_shift_mm_per_s": 1.43, "quadrupole_splitting_mm_per_s": -3.3, "Vzz_1e21_V_per_m2": -21.3, "asymmetry": 0.17, "Vzz_axis": "towards a neighbouring O", "contact_hyperfine_field_T": null}}}, "ground_state": {"method": "r²SCAN", "program": "dft", "energy_above_hull_meV_per_atom": 0, "magnetic_order": "antiferromagnetic"}, "notes_on_the_results": {"notes": ["The parameters are for atoms at rest. Velocities are for the γ ray of 73 keV. The splitting has the sign of eQVzz, for the ground level's tabulated quadrupole moment Q of +751 mb (Stone, IAEA, INDC(NDS)-0833, 2021).", "At Ir the calculation gives a contact hyperfine field of size 58.7 T.", "By Löwdin's projections in the DFT code, Ir's d orbitals hold 6.47 electrons, and dxy + dx²−y² − (dxz + dyz)/2 − dz² is −0.30, with z along the axis of Vzz. These counts move charge from anions to cations, so they compare only between sites with like neighbours, and to about 0.03 electron. A positive imbalance makes Vzz more positive, but uneven p orbitals, which aren't counted, often outweigh it.", "The isomer shift is against Ir metal, from the density at the nucleus by a straight line that is fitted to the measured shifts of 7 sites. So few sites make the known error itself unsure, and five of them are complex ions, which we calculated in salts of our own choice.", "The remaining notes are on the crystal's structure and ground state.", "In its magnetic order, a distortion strains the crystal by up to 0.4% and shifts atoms by up to 0.05 Å, which is averaged out in the structure that is given.", "Without a U, the gap in r²SCAN of a compound with moments on an open d shell can be several times too narrow.", "We don't give the band gap with spin–orbit coupling, which is in doubt."]}, "run_times": {"this_property": ["r²SCAN single point with electric field gradients (24 atoms, 108 k-points, spin-polarised): 36 s on 16 vCPUs (Intel Xeon).", "r²SCAN single point (24 atoms, 108 k-points, spin-polarised): 41 s on 16 vCPUs (AMD EPYC).", "Together these used 21 vCPU-minutes."]}}